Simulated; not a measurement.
{"formula": "CuPdRhS4", "space_group": "Imma", "property": "effective masses", "method": {"name": "r²SCAN without spin–orbit coupling or phonons, as the bare bands' conductivity masses, averaged over each edge's carriers at 300 K", "program": "The DFT code and BoltzTraP2 26.3.1", "known_error": "Our tests don't cover masses that fail their checks, or that are from a gap under 0.1 eV."}, "notes": ["Carrier masses, by BoltzTraP2 on the DFT code's bands in r²SCAN without spin–orbit coupling, whose gap is 0.08 eV. They are averaged over the carriers in all of a band edge's valleys at 300 K, with one relaxation time. Below, k is in the reciprocal axes of the conventional cell. The figures in these notes are only a guide, and aren't given as values.", "The remaining notes are on the crystal's structure and ground state.", "r²SCAN puts Cu's and Ag's filled d levels too high, so such a compound's gap is typically 0.6 to 1.1 eV too narrow, and can close."], "caution": "Some of these results are doubtful; see the notes after them.", "values": {"electron_mass_mₑ": null, "hole_mass_mₑ": null}, "structure": {"cell": {"a": 6.974, "b": 7.003, "c": 9.859}, "sites": [["Cu", "4e", 0, 0.25, 0.6275], ["Pd", "4a", 0, 0, 0], ["Rh", "4c", 0.25, 0.25, 0.25], ["S", "8h", 0, 0.0212, 0.2428], ["S", "8i", 0.2347, 0.25, 0.01]], "relaxed_in": "r²SCAN", "starting_structure": "a calculated one from the Alexandria database"}, "ground_state": {"method": "r²SCAN", "program": "dft", "energy_above_hull_meV_per_atom": 0, "magnetic_order": "none"}, "notes_on_the_results": {"notes": ["Electrons, whose edge lies at the zone-boundary point k = (0, 0, 1): 0.27 mₑ along a, 0.31 along c and 0.35 along b, with a harmonic mean of 0.30. Their density-of-states mass, with all bands and valleys, is 0.35 mₑ. At the edge's own wavevector, the next band lies 0.23 eV higher. Among the states within 0.1 eV of the edge, that vertical distance falls to about 0.13 eV.", "Holes, whose edge lies at a point near k = (0, 0, 0.67): 1.77 mₑ along a, 3.16 along b and 3.70 along c, with a harmonic mean of 2.60. Their density-of-states mass, with all bands and valleys, is 9.96 mₑ. At the edge's own wavevector, the next band lies 0.15 eV lower. Among the states within 0.1 eV of the edge, that vertical distance falls to zero.", "With a gap under 0.1 eV the masses are unsure, since a slight error in the levels could close it, or change a light mass greatly."]}, "run_times": {"this_property": ["r²SCAN single point with band energies, 6 runs (14 atoms, 5×5×5 k-mesh): from 9 s (bands at 46 k-points) to 24 s (bands at 320 k-points) on 16 vCPUs (AMD EPYC), summing to 1.7 min.", "r²SCAN single point with band energies (14 atoms, 5×5×5 k-mesh, bands at 1 k-point): 11 s on 4 vCPUs (AMD EPYC).", "BoltzTraP2, band interpolation and Boltzmann transport (14 atoms, 6 bands, 807 irreducible k-points): 35 s on 4 vCPUs (AMD EPYC).", "Together these used 31 vCPU-minutes."]}}